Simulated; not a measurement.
{"formula": "BaV6O11", "space_group": "Cmcm", "property": "effective masses", "method": {"name": "r²SCAN+U without spin–orbit coupling or phonons, as the bare bands' conductivity masses, averaged over each edge's carriers at 300 K", "program": "The DFT code and BoltzTraP2 26.3.1"}, "notes": ["A carrier's mass is the harmonic mean over directions.", "The distance to the next band is the least at one k-point, among the states within 0.1 eV of the edge.", "A density-of-states mass is that of one band with both spins which would hold as many carriers.", "The moments are held in their order, which a real crystal may have lost at 300 K. Another order, even of nearly the same energy, can halve or double a heavy mass.", "These masses can depend strongly on the U, and with the same U two codes differed by a quarter in one of our tests. Real carriers in such a crystal may hop as small polarons, which are left out.", "Coordinates of k are in the reciprocal axes of the conventional cell.", "The remaining notes are on the crystal's structure and ground state.", "In our tests on oxides, the gap in r²SCAN with a U missed measured ones by 0.5 eV on average, and was about as often too wide as too narrow.", "r²SCAN+U can choose the wrong magnetic order, or give one to a crystal that really has none.", "With a U, an order of the d orbitals can distort a crystal far more than it really does."], "caution": "Some of these results are doubtful; see the notes after them.", "values": {"electron_mass_mₑ": 3.8, "electron_masses_by_direction_mₑ": {"along a": 1.9, "along b": 4.4, "along c": 23}, "electron_density_of_states_mass_mₑ": 5.9, "effective_density_of_conduction_states_at_300_K_per_cm3": 3.6e+20, "conduction_bottom_at": "Γ", "distance_to_the_next_conduction_band_of_its_spin_eV": 0.0, "distance_to_the_conduction_bottom_of_the_other_spin_eV": 0.75, "hole_mass_mₑ": 4.4, "hole_masses_by_direction_mₑ": {"along c": 3.9, "along b": 4.1, "along a": 5.7}, "hole_density_of_states_mass_mₑ": 3.3, "effective_density_of_valence_states_at_300_K_per_cm3": 1.5e+20, "valence_top_at": "zone-boundary point k = (0, 1, 0)", "distance_to_the_next_valence_band_of_its_spin_eV": 0.0, "distance_to_the_valence_top_of_the_other_spin_eV": 2.27}, "structure": {"cell": {"a": 5.801, "b": 10.159, "c": 13.315}, "sites": [["Ba", "4c", 0, 0.1692, 0.25], ["V", "4a", 0, 0, 0], ["V", "4c", 0, 0.8341, 0.25], ["V", "8d", 0.25, 0.25, 0], ["V", "8f", 0, 0.4965, 0.6469], ["O", "4c", 0, 0.6529, 0.25], ["O", "8f", 0, 0.1716, 0.5847], ["O", "8f", 0, 0.3262, 0.0765], ["O", "8g", 0.2212, 0.4279, 0.25], ["O", "16h", 0.2429, 0.0885, 0.0783]], "relaxed_in": "r²SCAN+U (U = 1 eV on V)", "starting_structure": "a calculated one from the Materials Project"}, "ground_state": {"method": "r²SCAN+U", "program": "dft", "energy_above_hull_meV_per_atom": 10, "magnetic_order": "ferromagnetic"}, "notes_on_the_results": {"notes": ["HSE06 puts the conduction bottom near k = (0.21, 1, 0), so the electrons' masses may differ from these.", "HSE06 puts the valence top near k = (0.21, 1, 0), so the holes' masses may differ from these.", "The gap of these bands, 0.37 eV, is well under HSE06's, 1.42, but HSE06 can overstate the gaps of such compounds, so either may be the nearer.", "The real crystal may be a metal, without these band edges.", "The remaining notes are on the crystal's structure and ground state.", "The crystal's relaxation began in space group P6_3/mmc with 36 atoms in the primitive cell, and didn't keep that symmetry."], "on_the_method": {"known_error": "We have no test on magnets or on bands as narrow as its electrons' and holes', whose masses depend strongly on the functional and the U, and whose real carriers often hop as small polarons."}}, "run_times": {"this_property": ["r²SCAN+U single point with band energies, 6 runs (36 atoms, 147 k-points, spin-polarised): from 93 s (bands at 1 k-point) to 6.7 min (bands at 181 k-points) on 16 vCPUs, summing to 28 min.", "BoltzTraP2, band interpolation and Boltzmann transport (36 atoms, 19 bands, 324 irreducible k-points): 7 s on 4 vCPUs (Intel Xeon).", "Together these used 7.4 vCPU-hours."]}}